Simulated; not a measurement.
{"formula": "Y2CuSi", "space_group": "P2_1/m", "property": "magnetic ground state among collinear orders", "method": {"name": "r²SCAN", "program": "dft", "known_error": "On metals with no moment on V to Ni or in an f shell in our tests, it told rightly whether a magnet has a net moment or is an antiferromagnet in 4 of 7, gave moments to 7 of 18 that have no magnetic order, and made weak magnets' moments several times too large. Its competing phases and elements may have used any of our builds. Put on one zero, their energies agreed within 0.13 meV per atom in nine of ten, but about one magnetic run in fifty ended in another state."}, "notes": ["The moments are spins alone, and a site's is that within a sphere whose radius is about 0.4 of its atom's shortest bond.", "A label such as Y1 counts that element's sites, in the structure's order.", "The polarisation is averaged over about 0.1 eV.", "r²SCAN can give a metal moments that are too large, or that the real one lacks, and can choose the wrong order."], "caution": "Some of these results are doubtful; see the notes after them.", "structure": {"cell": {"a": 5.871, "b": 4.09, "c": 7.79, "beta": 109.54}, "sites": [["Y", "2e", 0.2041, 0.25, 0.4143], ["Y", "2e", 0.2172, 0.25, 0.9396], ["Cu", "2e", 0.6133, 0.25, 0.7754], ["Si", "2e", 0.6448, 0.25, 0.2894]], "relaxed_in": "r²SCAN", "starting_structure": "a calculated one from the Alexandria database"}, "values": {"magnetic_order": "ferromagnetic", "kind_of_order_is_decided_in_this_method": false, "net_moment_μB_per_formula_unit": 0.87, "magnetisation_T": 0.12, "site_moments_μB": {"Y1": 0.15, "Y2": 0.17, "Si": -0.03}, "spin_polarisation_at_fermi_level_percent": 47, "list_of_orders": [{"order": "parallel spins", "energy_meV_per_magnetic_atom": 0}, {"order": "no moments", "energy_meV_per_magnetic_atom": 31}]}, "ground_state": {"method": "r²SCAN", "program": "dft", "energy_above_hull_meV_per_atom": 17}, "notes_on_the_results": {"notes": ["A rougher run with slight opposed spins ended close enough in energy to parallel spins that those may not be the lowest, so the kind of order isn't decided.", "By their coarse meshes of k-points, the list's energies can be several meV off.", "This is the lowest state found from 12 collinear starts. The list's distances and energies, per Y, are from rougher runs with fewer k-points, on the structure relaxed from parallel spins. With the two compared states relaxed and with the full k-points, the best other state lies 25 meV per Y higher. One rougher run, whose opposed spins are slight within the atomic spheres, ended 8.2 meV per Y above parallel spins, and isn't counted among the other states. So parallel spins may lead by less or not at all."]}}